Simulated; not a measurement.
{"formula": "Sn5TeS4", "space_group": "C2/m", "property": "Seebeck coefficient against doping and temperature", "of": {"carriers": "holes"}, "method": {"name": "Boltzmann equation at a constant relaxation time, on r²SCAN's bands with spin–orbit coupling and without rVV10", "program": "The DFT code and BoltzTraP2 26.3.1", "known_error": "In our tests on six undoped semimetals at 300 K, it had the wrong sign in four, and missed the measured coefficients by 9 to 177 μV/K. In later tests with the DFT code on ScAs and WSi₂, whose bands overlap by over 1 eV, it had the right signs, and missed their small coefficients by up to 7 μV/K. In our tests on 18 doped crystals with gaps under 1 eV in r²SCAN, it missed 76 measured coefficients by 24 μV/K in the median, and nine in ten by under 100. Our checks add no k-points between the lines that a note describes, so a value can occasionally be off by several times what they show, above all where many bands cross near an edge, as in a supercell."}, "notes": ["Each mass is that of one parabolic band with as many holes and the same conductivity or Seebeck coefficient. Those are of the holes alone, and count the undoped crystal's own among them.", "The values without an axis are for grains of all orientations side by side. In so low a symmetry the axes are the conductivity's principal ones, which are found anew at each doping and temperature.", "While one sign of carrier conducts, the coefficient depends on how the relaxation time changes with energy, and not on its length. The second set of values has scattering in proportion to the density of states, which in doped crystals missed measurements by more, nearly always falling short, and sometimes had the wrong sign.", "Doping only moves the Fermi level in the static crystal's bands, which is crude at 10²¹ per cm³. Phonon drag and polarons are left out, and whether the crystal can be so doped or so heated isn't calculated."], "caution": "Some of these results are doubtful; see the notes after them.", "structure": {"cell": {"a": 13.738, "b": 4.16, "c": 10.277, "beta": 119.19}, "sites": [["Sn", "2a", 0, 0, 0], ["Sn", "4i", 0.2042, 0, 0.813], ["Sn", "4i", 0.3915, 0, 0.6186], ["Te", "2c", 0, 0, 0.5], ["S", "4i", 0.2033, 0, 0.2788], ["S", "4i", 0.4175, 0, 0.1174]], "relaxed_in": "r²SCAN+rVV10", "starting_structure": "a calculated one from the Alexandria database"}, "values": {"net_doping_per_cm3": [1e+18, 1e+19, 1e+20, 1e+21], "seebeck_coefficient_microvolt_per_K": {"300 K": [9, 128, 53, null], "600 K": [3, 65, 105, null], "900 K": [9, 34, 131, null]}, "seebeck_coefficient_with_scattering_by_density_of_states_microvolt_per_K": {"300 K": [44, 21, 19, null], "600 K": [40, 44, 35, null], "900 K": [44, 46, 44, null]}, "seebeck_coefficient_by_axis_microvolt_per_K": {"best conducting": {"300 K": [14, 112, 54, null], "600 K": [2, 60, 104, null], "900 K": [13, 37, 130, null]}, "second": {"300 K": [null, 145, 53, null], "600 K": [34, 92, 107, null], "900 K": [33, 57, 139, null]}, "third": {"300 K": [null, null, 53, null], "600 K": [-28, 40, 104, null], "900 K": [-23, 3, 123, null]}}, "conductivity_over_relaxation_time_1e18_per_ohm_m_s": {"300 K": [null, 2.6, 18, null], "600 K": [4.5, 4.8, 17, null], "900 K": [9.4, 9.6, 17, null]}, "conductivity_over_relaxation_time_by_axis_1e18_per_ohm_m_s": {"best conducting": {"300 K": [1.7, 3.3, 20, null], "600 K": [5.3, 5.7, 19, null], "900 K": [11, 11, 19, null]}, "second": {"300 K": [null, 2.5, 19, null], "600 K": [4.2, 4.7, 18, null], "900 K": [9.2, 9.5, 18, null]}, "third": {"300 K": [null, null, 15, null], "600 K": [4.0, 4.1, 14, null], "900 K": [8.4, 8.5, 14, null]}}, "undoped_seebeck_coefficient_microvolt_per_K": {"300 K": -27, "600 K": -4, "900 K": 6}, "undoped_seebeck_coefficient_with_scattering_by_density_of_states_microvolt_per_K": {"300 K": 46, "600 K": 39, "900 K": 44}, "undoped_seebeck_coefficient_by_axis_microvolt_per_K": {"best conducting": {"300 K": -16, "600 K": -5, "900 K": 10}, "second": {"300 K": null, "600 K": 26, "900 K": 30}, "third": {"300 K": null, "600 K": -36, "900 K": -26}}, "undoped_conductivity_over_relaxation_time_1e18_per_ohm_m_s": {"300 K": null, "600 K": 4.5, "900 K": 9.4}, "undoped_conductivity_over_relaxation_time_by_axis_1e18_per_ohm_m_s": {"best conducting": {"300 K": 1.7, "600 K": 5.3, "900 K": 11}, "second": {"300 K": null, "600 K": 4.2, "900 K": 9.1}, "third": {"300 K": null, "600 K": 4.0, "900 K": 8.4}}, "undoped_carriers_of_each_sign_per_cm3": {"300 K": 2.5e+18, "600 K": 1.2e+19, "900 K": 3.1e+19}, "fermi_level_below_the_valence_band_top_eV": {"300 K": [0.03, 0.08, 0.24, null], "600 K": [0.05, 0.07, 0.22, null], "900 K": [0.06, 0.08, 0.2, null]}, "conductivity_mass_in_electron_masses": {"300 K": [null, 0.12, 0.16, null], "600 K": [0.13, 0.14, 0.17, null], "900 K": [0.16, 0.16, 0.18, null]}, "seebeck_mass_in_electron_masses": {"300 K": [0.2, 0.28, 0.39, null], "600 K": [0.33, 0.35, 0.43, null], "900 K": [0.43, 0.43, 0.5, null]}, "highest_power_factor_over_relaxation_time_1e10_W_per_m_K2_s": {"300 K": null, "600 K": 36, "900 K": 69}, "doping_at_that_power_factor_per_cm3": {"300 K": null, "600 K": 7e+20, "900 K": 8e+20}, "seebeck_coefficient_at_that_power_factor_microvolt_per_K": {"300 K": null, "600 K": 69, "900 K": 93}, "with_a_coefficient_of_at_least_100_microvolt_per_K": {"highest_power_factor_over_relaxation_time_1e10_W_per_m_K2_s": {"300 K": null, "600 K": 19, "900 K": 64}, "doping_at_that_power_factor_per_cm3": {"300 K": null, "600 K": 1e+20, "900 K": 6e+20}, "seebeck_coefficient_at_that_power_factor_microvolt_per_K": {"300 K": null, "600 K": 101, "900 K": 100}}, "gap_of_these_bands_eV": 0.0}, "ground_state": {"method": "r²SCAN+rVV10", "program": "dft", "energy_above_hull_meV_per_atom": 90, "magnetic_order": "none"}, "notes_on_the_results": {"notes": ["The undoped crystal's own electrons and holes change the coefficient by 10 μV/K or more up to 10¹⁹ per cm³ at 300 K, up to 10¹⁹ at 600 K and up to 10²⁰ at 900 K, and the second set's often at heavier doping and lower temperature too. Those values hang on the gap, and on giving electrons and holes the same relaxation time. r²SCAN can close a real gap. HSE06 gives these bands no gap.", "The bands have next to no gap or overlap, against a gap or overlap of under 0.05 eV without spin–orbit coupling. A narrow gap or an overlap can change much with the method, and these results with it.", "Within 0.3 eV of their top, the valence bands have maxima at the zone-boundary point k = (0, 0, 0.5) (one valley), at a point near k = (0.99, 0.03, −0.5) (one valley, 0.07 eV lower) and at a point near k = (0.56, 0.48, −0.48) (2 valleys, 0.12 eV lower). Here k is in the reciprocal axes of the conventional cell. Valleys with a barrier of under 15 meV between them count as one. Where two bands cross, the interpolation can make the crossing look like a valley.", "The sums count the calculated bands' states within 1.2 eV of the band edges, with BoltzTraP2's limit on the Fermi function's argument (fd._FD_XMAX) set to 60. For the second set, our script finds the mean squared velocity at each energy in bins of 0.005 meV, on up to eight randomly shifted k-meshes.", "BoltzTraP2 interpolated the bands from 3,106 k-points that symmetry leaves distinct, and misses further points near the edges by about 1 meV. The crystal's lattice planes lie up to 9.0 Å apart, so each k-point near a band edge was put on a line of 12 across the zone, at right angles to those planes. As a check, the sums were repeated with lines of half as many, and with a Fourier series that is smoother from one line to the next, and on a coarser mesh of the interpolated bands, each time with other random shifts. That changes the given tables of Seebeck coefficients and conductivities by 5% or less, with a coefficient's size taken as at least 86 μV/K and at most 500. Any that it changes by over 5%, or doesn't give, is null, as is an axis's coefficient wherever its conductivity is. So is any mass or power factor that rests on one, or itself changes by over 10%, or whose best doping isn't settled.", "If the real crystal has a gap, even HSE06 may leave it too narrow or closed, since the structure was relaxed without one, which can move the bonds that set it.", "The undoped values hang on the gap, and the coefficient above all on the assumption that electrons and holes have the same relaxation time. At 300 and 600 K the two sets disagree even in its sign, so the bands alone don't settle it.", "A Seebeck coefficient is also null where the Fermi level would lie over 0.5 eV beyond the gap, which wasn't calculated.", "The highest power factor is sought among the dopings of 10¹⁷ to 10²¹ per cm³ that give the coefficient the carriers' own sign, and leave the Fermi level within 0.5 eV of the gap. At 600 and 900 K it is still rising at one of those limits. At 600 and 900 K its coefficient is under 100 μV/K in size, so the carriers' own conduction of heat would leave a poor thermoelectric.", "The remaining notes are on the crystal's structure and ground state.", "The ground state's bands, in r²SCAN+rVV10, touch or overlap only slightly, and that functional can close a real gap."]}, "run_times": {"this_property": ["r²SCAN single point, 2 runs (10 atoms): 6 s (36 k-points) and 19 s (144 k-points) on 4 vCPUs (Intel Xeon).", "r²SCAN single point with band energies (10 atoms, 108 k-points, bands at 157 k-points): 21 s on 16 vCPUs (Intel Xeon).", "r²SCAN single point with band energies, 2 runs (10 atoms, 108 k-points): 20 s (bands at 39 k-points) and 32 s (bands at 40 k-points) on 4 vCPUs (Intel Xeon).", "r²SCAN+SOC single point with band energies, 4 runs (10 atoms, 108 k-points): from 34 s (bands at 188 k-points) to 1.8 min (bands at 267 k-points) on 16 vCPUs, summing to 4.3 min.", "r²SCAN+SOC single point with band energies, 10 runs (10 atoms, 108 k-points): from 51 s (bands at 237 k-points) to 3.3 min (bands at 238 k-points) on 16 vCPUs (Intel Xeon), summing to 16 min.", "BoltzTraP2, band interpolation and Boltzmann transport, 3 runs (10 atoms, 6 bands): from 2.0 min (2,436 irreducible k-points) to 2.3 min (3,106 irreducible k-points) on 16 vCPUs (AMD EPYC), summing to 6.4 min.", "BoltzTraP2, band interpolation and Boltzmann transport (10 atoms, 6 bands, 3,106 irreducible k-points): 1.8 min on 4 vCPUs (AMD EPYC).", "BoltzTraP2, band interpolation and search for valleys (10 atoms, 6 bands, 740 irreducible k-points): 16 s on 4 vCPUs (Intel Xeon).", "Together these used 7.4 vCPU-hours."]}}